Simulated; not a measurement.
{"material": "Hf₂Ni on Ge(001)", "family": "metallic compounds on silicon and germanium", "design": {"semiconductor": "Ge", "face": "(001)", "contact": "Hf2Ni"}, "name": "Hf₂Ni on Ge(001)", "semiconductor": "Ge", "semiconductor_face": "(001)", "contact": "Hf2Ni", "contact_structure": "relaxed from COD 1524523", "contact_space_group": "I4/mcm", "spin": "none, so any magnetic order is left out", "terminating_element": null, "segregated_element": null, "method": "Periodic cells of alternating semiconductor and contact, each with two interfaces and its own orientation of the contact, which takes the strain. The learned potential PET-MAD chose each cell's endings and arrangement. Our DFT code then relaxed all but the semiconductor's middle in r²SCAN (PAW, 480 eV). A barrier joins r²SCAN's Fermi level to the bulk's HSE06 band edges through the electrostatic potential in that middle, with spin–orbit coupling in the valence edge. It and the interface energy are means of the cell's two interfaces. The interface energy is against the bulk semiconductor and the strained contact, whose strain energy is the learned potential's, at the chemical potentials given, and against the pure element for any added atoms. A relaxation has settled once its forces are under 0.12 eV/Å and the next step promises under 0.03 eV, or once they are under 0.35 eV/Å and two steps have gained under 0.03 eV.", "check_against_measurements": {"summary": "This method failed its comparison with measurements on such contacts. Against published barriers of 12 compound contacts on Si and Ge, half of them sputtered nitrides and most with one reading, it was 0.30 eV off (root mean square). The difference between two contacts was 0.36 eV off, which is worse than the 0.26 eV of predicting none, and had the right sign in only 7 of 18 pairs that differ by 0.2 eV or more. Three of the nitrides, including the worst miss, had an amorphous layer at the interface, which the calculation lacks, but it fails without them too. SiGe and interface energies are unchecked. So these values are this method's, and aren't known to be a real contact's.", "properties": {}}, "known_limit": "In the comparison with measurements, six of the seven contacts on Ge whose electron barriers were calculated under 0.35 eV measure 0.49 to 0.60 eV. So a low calculated electron barrier on Ge, or a high one for holes, is probably not a real contact's.", "notes": ["every interface is clean and at 0 K; the search lets the outer 3 to 4 Å of each crystal mix, which for a reactive metal can take up most or all of the contact, as that may be only 11 Å thick", "the search is short and can miss the lowest arrangement, and the barriers have no image lowering or band bending", "the k-mesh is shifted to leave out the zone's centre, so states at a band's very edge aren't sampled; a negative barrier means that the Fermi level lies in the band, and its size is rough", "VASP supplied the band edges' small steps from the k-mesh to the true extrema, and the spin–orbit shift"], "caution": "Some of these results are doubtful; see the notes after them.", "electron_barrier_eV": 0.4, "hole_barrier_eV": 0.25, "hse06_band_gap_eV": 0.65, "interface_energy_J_per_m2": 0.08, "values_are": "means over the cells", "cells_without_a_result": 0, "barrier_standard_error_eV": 0.14, "barrier_standard_error_is": "from these cells' scatter", "chemical_potentials_against_the_elements_eV": {"Ge": 0.0, "Hf": -0.24, "Ni": -0.48}, "cells": [{"contact_face": "(001)", "contact_strains_percent": [-0.5, -0.5], "area_angstrom2": 80.5, "formula": "Ge84Hf41Ni24", "electron_barrier_eV": 0.55, "hole_barrier_eV": 0.11, "interface_energy_J_per_m2": 0.12, "rough_electron_barriers_at_the_semiconductors_upper_and_lower_faces_from_the_field_in_its_middle_eV": [0.47, 0.62], "k_mesh": [4, 4, 1], "largest_force_eV_per_angstrom": 0.046, "relaxation_settled": true, "thickest_mixed_layer_angstrom": 0.5, "contact_atoms": 65, "contact_atoms_over_3.6_angstrom_from_the_semiconductors": 40, "structure_from_the_learned_potential": {"lattice_angstrom": [[4.013, 8.027, 0.0], [-8.027, 4.013, 0.0], [-1.661, 1.68, 36.866]], "species": ["Ni", "Ni", "Ni", "Ni", "Hf", "Hf", "Hf", "Hf", "Hf", "Hf", "Hf", "Hf", "Ni", "Ni", "Ni", "Ni", "Ge", "Ge", "Ge", "Ge", "Ge", "Ge", "Ge", "Hf", "Ge", "Ge", "Ge", "Ge", "Ge", "Ge", "Ge", "Ge", "Ge", "Ge", "Ge", "Ge", "Ge", "Ge", "Ge", "Ge", "Ge", "Ge", "Ge", "Ge", "Ge", "Ge", "Ge", "Ge", "Ge", "Ge", "Ge", "Ge", "Ge", "Ge", "Ge", "Ge", "Ge", "Ge", "Ge", "Ge", "Ge", "Ge", "Ge", "Ge", "Ge", "Ge", "Ge", "Ge", "Ge", "Ge", "Ge", "Ge", "Ge", "Ge", "Ge", "Ge", "Ge", "Ge", "Ge", "Ge", "Ge", "Ge", "Ge", "Ge", "Ge", "Ge", "Ge", "Ge", "Ge", "Ge", "Ge", "Ge", "Ge", "Ge", "Ge", "Ge", "Ge", "Ge", "Ge", "Ge", "Ge", "Ni", "Ni", "Ni", "Ni", "Hf", "Hf", "Hf", "Hf", "Hf", "Hf", "Hf", "Hf", "Ni", "Ni", "Ni", "Ni", "Hf", "Hf", "Hf", "Hf", "Hf", "Hf", "Hf", "Hf", "Ni", "Ni", "Ni", "Ni", "Hf", "Hf", "Hf", "Hf", "Hf", "Hf", "Hf", "Hf", "Ni", "Ni", "Ni", "Ni", "Hf", "Hf", "Hf", "Hf", "Hf", "Hf", "Hf", "Hf"], "cartesian_positions_angstrom": [[-4.274, 6.334, -13.125], [-2.297, 10.36, -13.14], [1.756, 8.335, -13.124], [-0.266, 4.339, -13.117], [-5.901, 4.682, -11.825], [-2.622, 8.007, -11.81], [3.423, 6.68, -11.806], [-0.579, 2.005, -11.848], [2.083, 3.964, -11.754], [0.079, 6.691, -11.814], [0.027, 9.983, -11.891], [-2.613, 4.678, -11.797], [-2.322, 10.408, -10.48], [-4.284, 6.29, -10.389], [1.793, 8.331, -10.386], [-0.287, 4.329, -10.399], [-2.238, 2.587, -9.775], [-6.708, 6.496, -9.612], [-1.81, 6.308, -9.717], [-7.793, 4.205, -9.639], [1.614, 5.864, -9.67], [-4.535, 3.791, -9.595], [-3.992, 8.702, -9.557], [-0.723, 8.805, -9.251], [-1.523, 4.351, -8.15], [1.607, 7.719, -8.052], [0.758, 3.83, -7.221], [-3.841, 4.044, -7.157], [-4.591, 8.095, -7.175], [3.878, 7.995, -7.136], [-0.577, 7.884, -6.813], [0.004, 10.023, -5.693], [-4.049, 6.081, -5.759], [-4.023, 10.008, -5.711], [0.026, 1.983, -5.716], [0.017, 5.83, -5.655], [2.007, 6.02, -4.257], [-2.007, 2.007, -4.257], [-2.007, 6.02, -4.257], [-2.007, 10.033, -4.257], [-6.02, 6.02, -4.257], [2.007, 8.027, -2.838], [-2.007, 4.013, -2.838], [-2.007, 8.027, -2.838], [-6.02, 4.013, -2.838], [-6.02, 8.027, -2.838], [-4.013, 8.027, -1.419], [0.0, 0.0, -1.419], [0.0, 4.013, -1.419], [0.0, 8.027, -1.419], [-4.013, 4.013, -1.419], [-4.013, 10.033, 0.0], [0.0, 2.007, 0.0], [0.0, 6.02, 0.0], [0.0, 10.033, 0.0], [-4.013, 6.02, 0.0], [-2.007, 6.02, 1.419], [-2.007, 10.033, 1.419], [-6.02, 6.02, 1.419], [2.007, 6.02, 1.419], [-2.007, 2.007, 1.419], [-2.007, 8.027, 2.838], [-6.02, 4.013, 2.838], [-6.02, 8.027, 2.838], [2.007, 8.027, 2.838], [-2.007, 4.013, 2.838], [0.0, 4.013, 4.257], [0.0, 8.027, 4.257], [-4.013, 4.013, 4.257], [-4.013, 8.027, 4.257], [0.0, 0.0, 4.257], [-0.018, 6.018, 5.662], [-0.001, 10.033, 5.71], [-3.999, 6.018, 5.654], [-4.021, 10.041, 5.706], [0.001, 2.001, 5.696], [-5.982, 6.092, 7.071], [-2.014, 5.99, 7.088], [1.959, 5.975, 7.095], [-2.001, 1.918, 7.159], [-2.012, 10.111, 7.164], [-2.097, 8.023, 8.485], [-1.935, 3.962, 8.515], [-5.98, 4.202, 8.589], [1.946, 7.872, 8.616], [2.005, 4.017, 8.593], [-3.905, 4.215, 9.887], [-0.138, 7.82, 9.888], [-4.006, 8.449, 9.959], [-0.0, 3.585, 9.967], [3.428, 6.872, 10.39], [-7.427, 5.181, 10.421], [-0.334, 10.048, 10.821], [-3.547, 7.853, 12.346], [-0.332, 4.164, 12.359], [-3.749, 4.554, 12.371], [-2.336, 10.173, 12.362], [-0.117, 7.486, 12.381], [2.152, 6.373, 12.435], [-6.052, 5.647, 12.438], [-1.532, 1.86, 12.471], [-7.962, 4.0, 12.537], [-1.938, 6.016, 13.134], [-3.903, 1.999, 13.127], [-5.952, 8.02, 13.157], [-4.254, 9.746, 14.522], [-2.272, 3.702, 14.523], [-1.579, 8.346, 14.522], [-5.646, 3.685, 14.531], [-4.272, 6.4, 14.542], [0.405, 5.631, 14.549], [1.789, 8.324, 14.555], [0.416, 2.3, 14.568], [-3.933, 2.005, 15.802], [-1.931, 6.021, 15.836], [-5.934, 8.031, 15.844], [-7.939, 4.007, 15.928], [-1.602, 1.696, 17.152], [-3.577, 7.733, 17.135], [-3.63, 4.362, 17.126], [2.392, 6.347, 17.142], [-2.249, 10.333, 17.138], [-0.28, 4.296, 17.14], [-0.216, 7.666, 17.12], [-6.233, 5.681, 17.15], [-7.947, 4.005, 18.483], [-1.926, 6.017, 18.469], [-3.931, 1.998, 18.47], [-5.936, 8.024, 18.483], [-5.6, 3.686, 19.787], [0.413, 5.679, 19.792], [0.403, 2.335, 19.79], [-1.588, 8.353, 19.787], [1.747, 8.334, 19.792], [-4.267, 6.34, 19.786], [-4.247, 9.688, 19.792], [-2.253, 3.669, 19.785], [-3.927, 1.994, 21.1], [-5.941, 8.02, 21.107], [-7.951, 4.007, 21.106], [-1.92, 6.013, 21.108], [-1.574, 1.696, 22.44], [-3.584, 7.705, 22.435], [-3.62, 4.351, 22.423], [2.393, 6.353, 22.443], [-2.281, 10.317, 22.405], [-0.264, 4.318, 22.451], [-0.223, 7.666, 22.445], [-6.238, 5.659, 22.43]]}, "structure_relaxed_in_r2scan": {"lattice_angstrom": [[4.013, 8.027, 0.0], [-8.027, 4.013, 0.0], [-1.67, 1.707, 36.9]], "species": ["Ni", "Ni", "Ni", "Ni", "Hf", "Hf", "Hf", "Hf", "Hf", "Hf", "Hf", "Hf", "Ni", "Ni", "Ni", "Ni", "Ge", "Ge", "Ge", "Ge", "Ge", "Ge", "Ge", "Hf", "Ge", "Ge", "Ge", "Ge", "Ge", "Ge", "Ge", "Ge", "Ge", "Ge", "Ge", "Ge", "Ge", "Ge", "Ge", "Ge", "Ge", "Ge", "Ge", "Ge", "Ge", "Ge", "Ge", "Ge", "Ge", "Ge", "Ge", "Ge", "Ge", "Ge", "Ge", "Ge", "Ge", "Ge", "Ge", "Ge", "Ge", "Ge", "Ge", "Ge", "Ge", "Ge", "Ge", "Ge", "Ge", "Ge", "Ge", "Ge", "Ge", "Ge", "Ge", "Ge", "Ge", "Ge", "Ge", "Ge", "Ge", "Ge", "Ge", "Ge", "Ge", "Ge", "Ge", "Ge", "Ge", "Ge", "Ge", "Ge", "Ge", "Ge", "Ge", "Ge", "Ge", "Ge", "Ge", "Ge", "Ge", "Ni", "Ni", "Ni", "Ni", "Hf", "Hf", "Hf", "Hf", "Hf", "Hf", "Hf", "Hf", "Ni", "Ni", "Ni", "Ni", "Hf", "Hf", "Hf", "Hf", "Hf", "Hf", "Hf", "Hf", "Ni", "Ni", "Ni", "Ni", "Hf", "Hf", "Hf", "Hf", "Hf", "Hf", "Hf", "Hf", "Ni", "Ni", "Ni", "Ni", "Hf", "Hf", "Hf", "Hf", "Hf", "Hf", "Hf", "Hf"], "cartesian_positions_angstrom": [[-4.261, 6.29, -13.196], [-2.281, 10.311, -13.179], [1.766, 8.31, -13.164], [-0.252, 4.299, -13.164], [-5.901, 4.625, -11.857], [-2.604, 7.963, -11.832], [3.439, 6.649, -11.837], [-0.54, 1.97, -11.906], [2.11, 3.96, -11.838], [0.071, 6.658, -11.89], [0.042, 9.966, -11.895], [-2.609, 4.634, -11.811], [-2.325, 10.362, -10.47], [-4.29, 6.256, -10.314], [1.818, 8.298, -10.398], [-0.23, 4.298, -10.424], [-2.214, 2.558, -9.844], [-6.667, 6.441, -9.755], [-1.811, 6.271, -9.716], [-7.769, 4.156, -9.657], [1.58, 5.872, -9.724], [-4.543, 3.77, -9.61], [-4.005, 8.656, -9.577], [-0.69, 8.737, -9.302], [-1.513, 4.267, -8.203], [1.653, 7.685, -8.086], [0.665, 3.976, -7.045], [-3.817, 4.048, -7.178], [-4.676, 8.107, -7.178], [3.889, 8.032, -7.151], [-0.5, 7.928, -6.838], [0.01, 10.056, -5.682], [-4.055, 6.089, -5.78], [-4.025, 10.016, -5.728], [0.015, 2.009, -5.692], [0.012, 5.914, -5.591], [2.007, 6.02, -4.257], [-2.007, 2.007, -4.257], [-2.007, 6.02, -4.257], [-2.007, 10.033, -4.257], [-6.02, 6.02, -4.257], [2.007, 8.027, -2.838], [-2.007, 4.013, -2.838], [-2.007, 8.027, -2.838], [-6.02, 4.013, -2.838], [-6.02, 8.027, -2.838], [-4.013, 8.027, -1.419], [0.0, 0.0, -1.419], [0.0, 4.013, -1.419], [0.0, 8.027, -1.419], [-4.013, 4.013, -1.419], [-4.013, 10.033, 0.0], [0.0, 2.007, 0.0], [0.0, 6.02, 0.0], [0.0, 10.033, 0.0], [-4.013, 6.02, 0.0], [-2.007, 6.02, 1.419], [-2.007, 10.033, 1.419], [-6.02, 6.02, 1.419], [2.007, 6.02, 1.419], [-2.007, 2.007, 1.419], [-2.007, 8.027, 2.838], [-6.02, 4.013, 2.838], [-6.02, 8.027, 2.838], [2.007, 8.027, 2.838], [-2.007, 4.013, 2.838], [0.0, 4.013, 4.257], [0.0, 8.027, 4.257], [-4.013, 4.013, 4.257], [-4.013, 8.027, 4.257], [0.0, 0.0, 4.257], [-0.027, 6.017, 5.652], [-0.005, 10.033, 5.705], [-4.0, 6.016, 5.637], [-4.024, 10.041, 5.706], [-0.004, 2.005, 5.69], [-5.98, 6.101, 7.039], [-2.024, 5.984, 7.075], [1.946, 5.989, 7.076], [-2.007, 1.938, 7.145], [-2.009, 10.094, 7.16], [-2.112, 8.005, 8.476], [-1.915, 3.966, 8.512], [-5.931, 4.206, 8.538], [1.923, 7.897, 8.587], [2.012, 4.026, 8.561], [-3.895, 4.171, 9.888], [-0.146, 7.834, 9.887], [-4.012, 8.479, 9.93], [0.024, 3.558, 9.934], [3.4, 6.9, 10.339], [-7.355, 5.162, 10.354], [-0.491, 10.044, 10.769], [-3.548, 7.861, 12.31], [-0.303, 4.172, 12.317], [-3.716, 4.58, 12.336], [-2.325, 10.214, 12.374], [-0.117, 7.478, 12.354], [2.181, 6.364, 12.418], [-6.045, 5.681, 12.419], [-1.501, 1.846, 12.542], [-7.951, 4.025, 12.404], [-1.917, 6.02, 13.077], [-3.874, 2.007, 13.063], [-5.946, 8.032, 13.057], [-4.223, 9.76, 14.515], [-2.247, 3.708, 14.498], [-1.564, 8.362, 14.504], [-5.627, 3.708, 14.529], [-4.27, 6.404, 14.503], [0.435, 5.641, 14.515], [1.821, 8.309, 14.578], [0.416, 2.29, 14.563], [-3.907, 2.008, 15.832], [-1.921, 6.021, 15.846], [-5.925, 8.024, 15.875], [-7.932, 4.01, 15.998], [-1.599, 1.669, 17.196], [-3.57, 7.718, 17.132], [-3.617, 4.361, 17.129], [2.428, 6.336, 17.16], [-2.233, 10.351, 17.143], [-0.28, 4.29, 17.128], [-0.215, 7.663, 17.125], [-6.257, 5.685, 17.175], [-7.941, 3.998, 18.552], [-1.916, 6.014, 18.452], [-3.93, 1.992, 18.474], [-5.938, 8.02, 18.478], [-5.598, 3.662, 19.793], [0.424, 5.68, 19.777], [0.408, 2.332, 19.815], [-1.573, 8.345, 19.785], [1.754, 8.346, 19.82], [-4.26, 6.341, 19.783], [-4.253, 9.678, 19.804], [-2.256, 3.67, 19.786], [-3.927, 1.995, 21.113], [-5.928, 8.014, 21.097], [-7.943, 3.996, 21.141], [-1.918, 6.019, 21.094], [-1.559, 1.711, 22.446], [-3.586, 7.679, 22.435], [-3.61, 4.347, 22.411], [2.396, 6.341, 22.434], [-2.27, 10.325, 22.409], [-0.251, 4.341, 22.405], [-0.22, 7.666, 22.429], [-6.226, 5.648, 22.436]]}}, {"contact_face": "(101)", "contact_strains_percent": [-2.7, -5.6], "area_angstrom2": 96.6, "formula": "Ge87Hf51Ni25", "electron_barrier_eV": 0.26, "hole_barrier_eV": 0.39, "interface_energy_J_per_m2": 0.05, "rough_electron_barriers_at_the_semiconductors_upper_and_lower_faces_from_the_field_in_its_middle_eV": [0.38, 0.14], "depth_of_the_deepest_atom_whose_bonding_differs_from_the_bulks_angstrom": 5.6, "k_mesh": [4, 2, 1], "largest_force_eV_per_angstrom": 0.043, "relaxation_settled": true, "thickest_mixed_layer_angstrom": 2.5, "contact_atoms": 76, "contact_atoms_over_3.6_angstrom_from_the_semiconductors": 40, "structure_from_the_learned_potential": {"lattice_angstrom": [[8.027, 0.0, 0.0], [0.0, 12.04, 0.0], [-3.288, -1.946, 33.281]], "species": ["Hf", "Hf", "Hf", "Hf", "Ni", "Ni", "Ni", "Ni", "Hf", "Hf", "Hf", "Hf", "Hf", "Hf", "Hf", "Ni", "Ni", "Ni", "Hf", "Ni", "Hf", "Hf", "Hf", "Ge", "Hf", "Ge", "Ge", "Ge", "Ge", "Ge", "Ge", "Ge", "Ni", "Ge", "Hf", "Ge", "Ge", "Ge", "Ge", "Ge", "Ge", "Ge", "Ge", "Ge", "Ge", "Ge", "Ge", "Ge", "Ge", "Ge", "Ge", "Ge", "Ge", "Ge", "Ge", "Ge", "Ge", "Ge", "Ge", "Ge", "Ge", "Ge", "Ge", "Ge", "Ge", "Ge", "Ge", "Ge", "Ge", "Ge", "Ge", "Ge", "Ge", "Ge", "Ge", "Ge", "Ge", "Ge", "Ge", "Ge", "Ge", "Ge", "Ge", "Ge", "Ge", "Ge", "Ge", "Ge", "Ge", "Ge", "Ge", "Ge", "Ge", "Ge", "Ge", "Ge", "Ge", "Ge", "Ge", "Ge", "Ge", "Ge", "Ge", "Ge", "Ge", "Ge", "Ge", "Hf", "Hf", "Ge", "Ge", "Ge", "Ge", "Ge", "Ge", "Hf", "Hf", "Hf", "Hf", "Hf", "Ni", "Ni", "Hf", "Hf", "Ni", "Ni", "Hf", "Hf", "Hf", "Hf", "Hf", "Ni", "Ni", "Ni", "Ni", "Hf", "Hf", "Hf", "Hf", "Hf", "Hf", "Hf", "Hf", "Ni", "Ni", "Ni", "Ni", "Hf", "Hf", "Hf", "Hf", "Hf", "Hf", "Hf", "Hf", "Ni", "Ni", "Ni", "Ni", "Hf", "Hf", "Hf", "Hf"], "cartesian_positions_angstrom": [[3.663, 2.098, -13.319], [7.69, 11.091, -13.17], [3.69, 8.129, -13.129], [7.687, 5.09, -13.069], [1.182, 3.015, -12.917], [5.19, 0.013, -12.916], [5.204, 6.098, -12.865], [1.2, 9.007, -12.842], [2.743, 11.148, -12.723], [2.71, 5.181, -12.684], [6.792, 2.068, -12.699], [6.826, 8.098, -12.55], [5.183, 4.074, -11.259], [5.224, 10.132, -10.988], [1.152, 1.147, -10.955], [2.767, 3.075, -11.03], [6.803, 0.044, -10.947], [2.785, 9.05, -10.904], [1.125, 7.077, -10.804], [6.713, 6.071, -10.714], [4.377, 1.177, -10.497], [0.364, 4.177, -10.085], [0.392, 10.2, -10.248], [2.87, 11.161, -10.047], [4.398, 7.175, -10.044], [2.857, 5.144, -9.97], [6.754, 2.157, -9.808], [6.79, 8.238, -9.694], [5.912, 4.675, -8.665], [6.184, 11.882, -8.627], [2.338, 8.509, -8.642], [2.38, 2.74, -8.719], [7.498, 6.328, -8.276], [1.944, 0.321, -8.164], [2.036, 5.965, -7.576], [0.17, 8.422, -7.536], [0.108, 3.962, -7.32], [4.449, 8.026, -7.315], [4.08, 3.893, -7.163], [4.148, 0.0, -7.082], [7.932, 12.041, -6.909], [4.07, 1.989, -5.628], [4.025, 6.069, -5.698], [4.049, 9.965, -5.742], [-0.032, 2.09, -5.667], [-0.094, 6.05, -5.826], [-0.008, 9.992, -5.629], [6.02, 10.033, -4.257], [6.02, 2.007, -4.257], [6.02, 6.02, -4.257], [2.007, 10.033, -4.257], [2.007, 2.007, -4.257], [2.007, 6.02, -4.257], [6.02, 12.04, -2.838], [6.02, 4.013, -2.838], [6.02, 8.027, -2.838], [2.007, 12.04, -2.838], [2.007, 4.013, -2.838], [2.007, 8.027, -2.838], [0.0, 8.027, -1.419], [0.0, 0.0, -1.419], [0.0, 4.013, -1.419], [4.013, 8.027, -1.419], [4.013, 0.0, -1.419], [4.013, 4.013, -1.419], [0.0, 10.033, 0.0], [0.0, 2.007, 0.0], [0.0, 6.02, 0.0], [4.013, 10.033, 0.0], [4.013, 2.007, 0.0], [4.013, 6.02, 0.0], [2.007, 6.02, 1.419], [2.007, 10.033, 1.419], [2.007, 2.007, 1.419], [6.02, 6.02, 1.419], [6.02, 10.033, 1.419], [6.02, 2.007, 1.419], [2.007, 8.027, 2.838], [2.007, 12.04, 2.838], [2.007, 4.013, 2.838], [6.02, 8.027, 2.838], [6.02, 12.04, 2.838], [6.02, 4.013, 2.838], [4.013, 4.013, 4.257], [4.013, 8.027, 4.257], [4.013, 0.0, 4.257], [8.027, 4.013, 4.257], [8.027, 8.027, 4.257], [8.027, 0.0, 4.257], [3.956, 5.983, 5.732], [3.989, 10.042, 5.68], [4.057, 2.007, 5.666], [7.976, 6.045, 5.71], [8.018, 10.035, 5.645], [8.042, 2.001, 5.68], [1.931, 10.055, 7.106], [5.966, 6.002, 7.177], [6.043, 9.975, 7.068], [1.921, 5.939, 7.179], [2.067, 2.07, 7.069], [6.013, 1.967, 7.133], [2.037, 0.102, 8.544], [2.134, 7.956, 8.642], [6.205, 4.026, 8.673], [5.78, 8.058, 8.592], [5.98, 11.8, 8.779], [1.652, 3.941, 8.704], [3.837, 10.166, 9.175], [7.856, 1.626, 9.201], [3.902, 4.493, 9.747], [-0.052, 7.761, 9.788], [7.749, 11.116, 10.654], [3.679, 2.127, 10.764], [7.621, 5.251, 10.786], [3.682, 8.025, 10.906], [2.055, 6.103, 11.48], [2.076, 0.134, 11.278], [6.085, 9.139, 11.345], [6.071, 3.196, 11.39], [5.302, 0.124, 11.597], [3.674, 10.223, 11.794], [7.692, 1.234, 11.788], [1.264, 3.16, 11.766], [1.284, 9.199, 11.936], [7.674, 7.227, 12.077], [3.669, 4.166, 12.091], [5.251, 6.142, 12.148], [7.645, 11.187, 13.538], [3.687, 2.066, 13.611], [7.727, 5.083, 13.651], [3.647, 8.168, 13.698], [5.224, 10.319, 13.808], [1.237, 1.25, 13.827], [1.236, 7.219, 13.944], [5.282, 4.163, 13.961], [2.725, 11.166, 14.141], [6.807, 2.11, 14.187], [2.771, 5.14, 14.299], [6.746, 8.198, 14.253], [1.23, 9.186, 15.741], [5.247, 6.167, 15.773], [1.227, 3.132, 15.808], [5.226, 0.13, 15.741], [2.804, 1.089, 16.04], [6.816, 10.148, 16.044], [2.806, 7.125, 16.123], [6.824, 4.095, 16.079], [0.343, 0.158, 16.334], [4.358, 9.197, 16.385], [0.364, 6.167, 16.398], [4.367, 3.158, 16.375], [2.789, 11.164, 17.862], [6.804, 8.127, 17.88], [2.815, 5.133, 17.95], [6.817, 2.124, 17.888], [4.368, 1.206, 18.202], [0.336, 10.202, 18.159], [4.361, 7.197, 18.254], [0.35, 4.224, 18.239], [1.952, 2.165, 18.576], [5.904, 11.153, 18.504], [1.927, 8.158, 18.546], [5.922, 5.136, 18.56]]}, "structure_relaxed_in_r2scan": {"lattice_angstrom": [[8.027, 0.0, 0.0], [0.0, 12.04, 0.0], [-3.408, -1.958, 33.288]], "species": ["Hf", "Hf", "Hf", "Hf", "Ni", "Ni", "Ni", "Ni", "Hf", "Hf", "Hf", "Hf", "Hf", "Hf", "Hf", "Ni", "Ni", "Ni", "Hf", "Ni", "Hf", "Hf", "Hf", "Ge", "Hf", "Ge", "Ge", "Ge", "Ge", "Ge", "Ge", "Ge", "Ni", "Ge", "Hf", "Ge", "Ge", "Ge", "Ge", "Ge", "Ge", "Ge", "Ge", "Ge", "Ge", "Ge", "Ge", "Ge", "Ge", "Ge", "Ge", "Ge", "Ge", "Ge", "Ge", "Ge", "Ge", "Ge", "Ge", "Ge", "Ge", "Ge", "Ge", "Ge", "Ge", "Ge", "Ge", "Ge", "Ge", "Ge", "Ge", "Ge", "Ge", "Ge", "Ge", "Ge", "Ge", "Ge", "Ge", "Ge", "Ge", "Ge", "Ge", "Ge", "Ge", "Ge", "Ge", "Ge", "Ge", "Ge", "Ge", "Ge", "Ge", "Ge", "Ge", "Ge", "Ge", "Ge", "Ge", "Ge", "Ge", "Ge", "Ge", "Ge", "Ge", "Ge", "Ge", "Hf", "Hf", "Ge", "Ge", "Ge", "Ge", "Ge", "Ge", "Hf", "Hf", "Hf", "Hf", "Hf", "Ni", "Ni", "Hf", "Hf", "Ni", "Ni", "Hf", "Hf", "Hf", "Hf", "Hf", "Ni", "Ni", "Ni", "Ni", "Hf", "Hf", "Hf", "Hf", "Hf", "Hf", "Hf", "Hf", "Ni", "Ni", "Ni", "Ni", "Hf", "Hf", "Hf", "Hf", "Hf", "Hf", "Hf", "Hf", "Ni", "Ni", "Ni", "Ni", "Hf", "Hf", "Hf", "Hf"], "cartesian_positions_angstrom": [[3.652, 2.133, -13.324], [7.69, 11.089, -13.204], [3.712, 8.182, -13.121], [7.702, 5.123, -13.095], [1.16, 3.06, -12.904], [5.17, -0.006, -12.968], [5.217, 6.111, -12.882], [1.178, 8.988, -12.827], [2.714, 11.201, -12.709], [2.725, 5.258, -12.61], [6.76, 2.086, -12.714], [6.804, 8.136, -12.469], [5.207, 4.09, -11.279], [5.191, 10.171, -10.968], [1.156, 1.181, -11.058], [2.794, 3.113, -11.001], [6.828, 0.058, -11.012], [2.789, 9.102, -10.9], [1.132, 7.113, -10.783], [6.731, 6.1, -10.699], [4.406, 1.195, -10.563], [0.384, 4.189, -10.117], [0.395, 10.198, -10.262], [2.818, 11.23, -10.058], [4.398, 7.225, -10.089], [2.883, 5.163, -9.915], [6.784, 2.148, -9.814], [6.784, 8.259, -9.638], [5.907, 4.632, -8.64], [6.138, 11.914, -8.677], [2.352, 8.549, -8.646], [2.361, 2.691, -8.74], [7.477, 6.313, -8.228], [1.997, 0.299, -8.099], [2.049, 6.022, -7.573], [0.202, 8.413, -7.542], [0.155, 3.942, -7.343], [4.452, 8.02, -7.308], [4.029, 3.866, -7.2], [4.172, -0.021, -7.006], [7.897, 12.035, -6.959], [4.066, 2.0, -5.62], [4.03, 6.052, -5.703], [4.049, 9.921, -5.716], [-0.033, 2.09, -5.685], [-0.085, 6.041, -5.809], [-0.016, 9.993, -5.644], [6.02, 10.033, -4.257], [6.02, 2.007, -4.257], [6.02, 6.02, -4.257], [2.007, 10.033, -4.257], [2.007, 2.007, -4.257], [2.007, 6.02, -4.257], [6.02, 12.04, -2.838], [6.02, 4.013, -2.838], [6.02, 8.027, -2.838], [2.007, 12.04, -2.838], [2.007, 4.013, -2.838], [2.007, 8.027, -2.838], [0.0, 8.027, -1.419], [0.0, 0.0, -1.419], [0.0, 4.013, -1.419], [4.013, 8.027, -1.419], [4.013, 0.0, -1.419], [4.013, 4.013, -1.419], [0.0, 10.033, 0.0], [0.0, 2.007, 0.0], [0.0, 6.02, 0.0], [4.013, 10.033, 0.0], [4.013, 2.007, 0.0], [4.013, 6.02, 0.0], [2.007, 6.02, 1.419], [2.007, 10.033, 1.419], [2.007, 2.007, 1.419], [6.02, 6.02, 1.419], [6.02, 10.033, 1.419], [6.02, 2.007, 1.419], [2.007, 8.027, 2.838], [2.007, 12.04, 2.838], [2.007, 4.013, 2.838], [6.02, 8.027, 2.838], [6.02, 12.04, 2.838], [6.02, 4.013, 2.838], [4.013, 4.013, 4.257], [4.013, 8.027, 4.257], [4.013, 0.0, 4.257], [8.027, 4.013, 4.257], [8.027, 8.027, 4.257], [8.027, 0.0, 4.257], [3.989, 5.983, 5.724], [4.008, 10.042, 5.693], [4.1, 2.009, 5.652], [7.978, 6.045, 5.71], [8.036, 10.041, 5.642], [8.087, 1.994, 5.668], [1.95, 10.101, 7.117], [5.985, 6.019, 7.202], [6.075, 10.029, 7.072], [1.951, 5.9, 7.137], [2.114, 2.074, 7.054], [6.081, 1.954, 7.11], [2.172, 0.172, 8.569], [2.161, 7.903, 8.604], [6.22, 4.028, 8.689], [5.891, 8.103, 8.577], [5.93, 11.836, 8.815], [1.698, 3.954, 8.714], [3.814, 10.152, 9.19], [7.884, 1.623, 9.202], [3.918, 4.421, 9.787], [0.008, 7.744, 9.819], [7.715, 11.071, 10.638], [3.621, 2.099, 10.765], [7.594, 5.248, 10.759], [3.654, 7.957, 10.853], [1.98, 6.095, 11.526], [2.002, 0.113, 11.31], [6.026, 9.096, 11.371], [6.019, 3.18, 11.376], [5.285, 0.08, 11.661], [3.602, 10.205, 11.767], [7.632, 1.217, 11.793], [1.24, 3.14, 11.93], [1.254, 9.169, 12.042], [7.618, 7.212, 12.108], [3.63, 4.143, 12.112], [5.217, 6.118, 12.16], [7.618, 11.18, 13.538], [3.682, 2.042, 13.61], [7.711, 5.103, 13.653], [3.656, 8.142, 13.664], [5.176, 10.371, 13.81], [1.202, 1.274, 13.872], [1.227, 7.234, 14.007], [5.284, 4.176, 13.991], [2.674, 11.159, 14.158], [6.76, 2.103, 14.192], [2.766, 5.138, 14.32], [6.719, 8.211, 14.272], [1.196, 9.182, 15.735], [5.231, 6.158, 15.777], [1.176, 3.136, 15.779], [5.156, 0.109, 15.74], [2.74, 1.079, 16.03], [6.741, 10.15, 16.061], [2.754, 7.104, 16.134], [6.782, 4.067, 16.104], [0.25, 0.182, 16.371], [4.293, 9.175, 16.392], [0.304, 6.16, 16.426], [4.316, 3.14, 16.394], [2.7, 11.17, 17.832], [6.741, 8.151, 17.879], [2.773, 5.146, 17.953], [6.745, 2.179, 17.95], [4.279, 1.234, 18.212], [0.243, 10.238, 18.163], [4.288, 7.219, 18.266], [0.289, 4.279, 18.27], [1.851, 2.184, 18.576], [5.784, 11.175, 18.554], [1.827, 8.176, 18.551], [5.859, 5.175, 18.599]]}}], "notes_on_the_results": {"notes": ["the chemical potentials given are in the middle of the range that the two crystals allow; the search could add or remove atoms at those, as if from a reservoir, and the interface energy includes what that gained; had the two crystals been their only source, with pure elements left over, the same cells would give about 0.2 J/m², or less if those elements reacted in turn", "at electron barriers under 0.28 eV the Fermi level is inside r²SCAN's own conduction band, whose electrons may hold the barrier up", "in 1 of its 2 cells the two crystals have mixed, so the interface isn't abrupt: the barrier there is that of the mixed layer found, and not of the contact's own crystal and face, and the interface energy includes the heat of that reaction, as far as this thin cell and short search let it go"]}, "run_times": ["structure search with the learned potential PET-MAD, 2 runs (149 to 163 atoms): 934 to 1,004 s each on 16 vCPUs (AMD EPYC).", "r²SCAN relaxation in our DFT code, 2 runs (149 to 163 atoms): 859 to 1,517 s each on 16 vCPUs (Intel Xeon).", "r²SCAN single point in our DFT code (149 atoms): 1,030 s on 60 vCPUs (AMD EPYC).", "r²SCAN single point in our DFT code (163 atoms): 217 s on 60 vCPUs (AMD EPYC)."]}